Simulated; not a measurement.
{"formula": "SrCuP2", "space_group": "Fmm2", "property": "Bader charges", "method": {"name": "r²SCAN, with Bader's analysis of the density", "program": "our DFT code", "known_error": "In our tests on over 100 crystals, our DFT code's and VASP's mean charges of an element differed by 0.01 e in the median, and by about 0.3 e at most, in perchlorates, where our DFT code's match a calculation with all the electrons."}, "notes": ["Sites are numbered by element in the order of the structure's list, and are given only where an element's atoms differ by 0.05 e or more.", "A Bader charge is not an oxidation state: in a salt it's usually smaller, and in an alloy it also counts how the atoms share the space.", "Our own script averages the atoms' charges, and gives any maximum of the density on a bond between two like atoms of a non-metal or metalloid to those atoms.", "Electrons between the atoms, as in an electride, count as an atom's unless the density has a maximum there."], "structure": {"cell": {"a": 5.462, "b": 21.759, "c": 5.351}, "sites": [["Sr", "8c", 0, 0.1171, 0], ["Cu", "8b", 0.25, 0.25, 0.2495], ["P", "8c", 0, 0.1871, 0.4996], ["P", "8d", 0.2004, 0, 0.7107]], "relaxed_in": "r²SCAN", "starting_structure": "a calculated one from the Alexandria database"}, "values": {"mean_charges_e": {"Sr": 1.42, "Cu": 0.25, "P": -0.83}, "charges_of_unlike_sites_e": {"P1": -1.1, "P2": -0.56}, "mean_basin_volumes_Å3": {"Sr": 18.4, "Cu": 12.4, "P": 24.4}}, "ground_state": {"method": "r²SCAN", "program": "our DFT code", "energy_above_hull_meV_per_atom": 104, "magnetic_order": "none"}, "run_times": {"this_property": ["Our DFT code, r²SCAN single point with Bader charges (8 atoms, 585 k-points): 71 s on 4 vCPUs (Intel Xeon)."]}}